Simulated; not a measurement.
{"formula": "NaAg2AcF8", "space_group": "I422", "property": "effective masses", "method": {"name": "r²SCAN without spin–orbit coupling or phonons, as the bare bands' conductivity masses, averaged over each edge's carriers at 300 K", "program": "The DFT code and BoltzTraP2 26.3.1"}, "notes": ["A carrier's mass is the harmonic mean over directions.", "The distance to the next band is the least at one k-point, among the states within 0.1 eV of the edge.", "Spin–orbit coupling on its heavy atoms can change the masses markedly.", "Spin–orbit coupling splits a degenerate valence top, and can make the holes' density-of-states mass lighter.", "The moments are held in their order, which a real crystal may have lost at 300 K. Another order, even of nearly the same energy, can halve or double a heavy mass.", "Values are capped at 50 mₑ. A heavier mass is only rough, and the interpolation's noise can make it far too light.", "The remaining notes are on the crystal's structure and ground state.", "r²SCAN can choose the wrong magnetic order, or give one to a crystal that really has none."], "caution": "Some of these results are doubtful; see the notes after them.", "structure": {"cell": {"a": 5.693, "c": 11.228}, "sites": [["Na", "2a", 0, 0, 0], ["Ag", "4d", 0, 0.5, 0.25], ["Ac", "2b", 0, 0, 0.5], ["F", "16k", 0.192, 0.3136, 0.6218]], "relaxed_in": "r²SCAN", "starting_structure": "a calculated one, made by putting other elements into a structure from the Materials Project or the Crystallography Open Database and relaxing it with the learned potential PET-OMat"}, "values": {"electron_mass_mₑ": 48, "electron_masses_by_direction_mₑ": {"in the ab plane": 39, "along c": "over 50"}, "electron_density_of_states_mass_mₑ": 23, "effective_density_of_conduction_states_at_300_K_per_cm3": 2.8e+21, "distance_to_the_next_conduction_band_of_its_spin_eV": 0.0, "hole_mass_mₑ": 29, "hole_masses_by_direction_mₑ": {"in the ab plane": 20, "along c": "over 50"}, "hole_density_of_states_mass_mₑ": 19, "effective_density_of_valence_states_at_300_K_per_cm3": 2e+21, "distance_to_the_next_valence_band_of_its_spin_eV": 0.0}, "ground_state": {"method": "r²SCAN", "program": "dft", "energy_above_hull_meV_per_atom": 27, "magnetic_order": "antiferromagnetic"}, "notes_on_the_results": {"notes": ["Electrons: 38.9 mₑ in the ab plane and 89 along c, with a harmonic mean of 47.9. Their density-of-states mass, with all bands and valleys, is 23.0 mₑ. Two bands of one spin meet at the edge, to within 5 meV.", "Holes: 19.6 mₑ in the ab plane and 330 along c, with a harmonic mean of 28.6. Their density-of-states mass, with all bands and valleys, is 18.7 mₑ. Two bands of one spin meet at the edge, to within 5 meV.", "The gap of these bands, 1.35 eV, is well under HSE06's, 3.12, so their edges may be other states than the real ones, or have other shapes.", "The magnetic cell is twice as large as the crystal's primitive cell. That folds the bands, so the next band can be the same one, brought from another wavevector.", "The remaining notes are on the crystal's structure and ground state.", "Without a U, the gap in r²SCAN of a compound with moments on an open d shell can be several times too narrow."], "on_the_method": {"known_error": "We have no test on magnets or on bands as narrow as its electrons' and holes', whose masses depend strongly on the functional, and whose real carriers often hop as small polarons."}}, "run_times": {"this_property": ["r²SCAN single point with band energies, 4 runs (24 atoms, 100 k-points, spin-polarised): from 21 s (bands at 24 k-points) to 7.0 min (bands at 320 k-points) on 16 vCPUs, summing to 11 min.", "BoltzTraP2, band interpolation and Boltzmann transport (24 atoms, 8 bands, 24 irreducible k-points): 3 s on 4 vCPUs (AMD EPYC).", "Together these used 2.9 vCPU-hours."]}}